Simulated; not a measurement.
{"formula": "PtCu3", "space_group": "I4/mmm", "property": "electric field gradients and quadrupole couplings", "method": {"name": "r²SCAN", "program": "dft", "known_error": "These runs use's own PAW data, which differ from the ground state's."}, "notes": ["The gradients are for atoms at rest. Vzz is the tensor's principal value of largest size. A coupling is the size of eQVzz/h, for the isotope's tabulated quadrupole moment Q (Stone, IAEA, INDC(NDS)-0833, 2021). A site's number counts its element's sites in the structure's order.", "Spin–orbit coupling is left out, which can move the gradients at and beside Pt. In our tests it moved some heavy elements' by next to nothing, and Bi's in Bi₂Se₃ by over half.", "We haven't compared a gradient at Pt with measurement, so the known error doesn't cover it."], "caution": "Some of these results are doubtful; see the notes after them.", "structure": {"cell": {"a": 3.731, "c": 7.199}, "sites": [["Pt", "2a", 0, 0, 0], ["Cu", "2b", 0, 0, 0.5], ["Cu", "4d", 0, 0.5, 0.25]], "relaxed_in": "r²SCAN", "starting_structure": "a calculated one from the Alexandria database"}, "values": {"sites": {"Pt": {"Vzz_1e21_V_per_m2": 2.28, "asymmetry": 0.0, "Vzz_axis": "along c"}, "Cu1": {"Vzz_1e21_V_per_m2": 3.69, "asymmetry": 0.0, "isotope": "63Cu", "quadrupole_coupling_size_MHz": 19.6, "highest_NQR_line_MHz": 9.81}, "Cu2": {"Vzz_1e21_V_per_m2": -1.05, "asymmetry": 0.0, "isotope": "63Cu", "quadrupole_coupling_size_MHz": 5.6, "highest_NQR_line_MHz": 2.8}}}, "ground_state": {"method": "r²SCAN", "program": "dft", "energy_above_hull_meV_per_atom": 16, "magnetic_order": "none"}, "notes_on_the_results": {"notes": ["By Löwdin's projections in the DFT code, Pt's d orbitals hold 9.30 electrons, and dxy + dx²−y² − (dxz + dyz)/2 − dz² is −0.02, with z along the axis of Vzz. These counts move charge from anions to cations, so they compare only between sites with like neighbours, and to about 0.03 electron. A positive imbalance makes Vzz more positive, but uneven p orbitals, which aren't counted, often outweigh it.", "The gradient at Pt is what is left of large parts that cancel.", "At Cu1 and Cu2, a coarser mesh of k-points may change the gradient by up to a quarter, or by 0.04 × 10²¹ V/m² where it is small.", "The remaining notes are on the crystal's structure and ground state.", "The crystal lies 16 meV per atom above another structure of this formula, one built by analogy with a form of PdCu₃, in space group P4/mmm.", "Another structure of this formula, one from the Materials Project in space group Pm-3m, lies 15 meV per atom below the crystal."]}, "run_times": {"this_property": ["r²SCAN single point with electric field gradients (4 atoms, 21,296 k-points): 48 s on 4 vCPUs (Intel Xeon).", "r²SCAN single point with electric field gradients on a coarser k-mesh as a check (4 atoms, 8,192 k-points): 42 s on 4 vCPUs (Intel Xeon).", "r²SCAN single point (4 atoms, 4,500 k-points): 48 s on 4 vCPUs (Intel Xeon).", "Together these used 9.2 vCPU-minutes."]}}